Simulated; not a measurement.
{"material": "amorphous Si₆₃Y₂₄La₁₃ oxynitride with 38% N", "family": "silicate, aluminate and oxynitride glasses", "design": {"Al": 0, "Mg": 0, "Sr": 0, "La": 13, "Y": 24, "Sc": 0, "Ta": 0, "Ti": 0, "nitrogen": 38}, "nominal_atomic_percent": {"Si": 24.95, "Y": 9.5, "La": 5.15, "O": 37.45, "N": 22.95}, "method": "A learned potential (a NEP fitted to r²SCAN) cooled 16 melts of about 400 atoms from 3992 K at 7 K/ps in LAMMPS. Anions were kept from pairing in the melts, and any percentage of N in the name is of the anions. The densities and neighbours are the potential's, at 300 K, over the 16 that stayed amorphous. The mean coordination counts the anions around a cation, which lie within 3.2 Å of La, 2.1 Å of Si and 3 Å of Y, or 0.1 Å more for nitrogen. The neighbours are counted in the same way. The rest are means over small cells, which the potential quenched faster. r²SCAN in the DFT code relaxed the atoms without spin, in a cell whose volume the potential had set, and HSE06 was run on the result. A gap lies between a cell's highest filled and lowest empty levels at Γ, so tail and defect states count. The formation energy is from the elements' crystals and O₂ and N₂ molecules, with no correction. The quench is many orders of magnitude faster than any real melt's, and the glass has no hydrogen or pores, so a deposited film may be denser or lighter. This composition may crystallise, unmix or lose nitrogen when it is really melted.", "check_against_measurements": {"summary": "This method's density was compared with 56 measurements on bulk silicate, aluminate and oxynitride glasses, of which 23 were new after the potential's last refit. It was 4% low on average and 11% low at worst, in the only glass with Ta, and a change between two glasses was off by 3.7% (root mean square). Only one glass had Ti, and every one with nitrogen also had Mg, Sr, Sc, Y or La. The number density is the same quantity over the known mean mass, so it has the same errors. No deposited film was compared, and nor was any gap, formation energy or coordination number.", "properties": {"density": {"bar": "met", "least_change_taken_as_resolved": "8%"}, "number density": {"bar": "met", "least_change_taken_as_resolved": "8%"}}}, "density_g_per_cm3": {"mean": 3.976, "standard_error": 0.009}, "atoms_per_nm3": {"mean": 75.27, "standard_error": 0.206}, "mean_coordination": {"mean": 5.024, "standard_error": 0.009}, "formation_energy_ev_per_atom": {"mean": -2.488, "standard_error": 0.013}, "r2scan_gap_ev": {"mean": 3.274, "standard_error": 0.151}, "hse06_gap_ev": {"mean": 4.227, "standard_error": 0.17}, "each_glass_density_g_per_cm3": [3.979, 4.084, 3.97, 3.969, 3.959, 3.971, 3.976, 4.014, 3.994, 3.962, 3.953, 3.929, 3.938, 3.998, 3.97, 3.956], "neighbours": {"La": {"O": {"number": 4.976, "distance_angstrom": 2.593}, "N": {"number": 2.292, "distance_angstrom": 2.722}}, "Si": {"O": {"number": 1.924, "distance_angstrom": 1.658}, "N": {"number": 2.08, "distance_angstrom": 1.726}}, "Y": {"O": {"number": 4.426, "distance_angstrom": 2.368}, "N": {"number": 2.061, "distance_angstrom": 2.502}}}, "small_cells": {"asked": 6, "relaxed": 6, "with_hse06": 6, "whose_relaxation_ended_early": 0, "with_crystalline_order": 0}, "run_times": ["a learned potential's quench at 7 K/ps in LAMMPS, 4 melts to a run, 4 runs (399 atoms): 3,018 to 4,270 s each on 4 vCPUs (AMD EPYC).", "a learned potential's quench of 6 small cells in LAMMPS (78 atoms): 240 s on 4 vCPUs (AMD EPYC).", "r²SCAN relaxation, 6 runs (78 to 81 atoms): 42 to 79 s each on 16 vCPUs (Intel Xeon).", "r²SCAN single point, 6 runs (78 to 81 atoms): 8 to 19 s each on 16 vCPUs (Intel Xeon).", "HSE06 single point, 6 runs (78 to 81 atoms): 20 to 37 s each on 16 vCPUs (Intel Xeon)."]}